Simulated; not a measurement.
{"material": "amorphous Zn₅₀Ga₂₃Zr₁₆Al₁₁ oxide", "family": "amorphous oxide semiconductors", "design": {"base": "Zn", "second": "Al", "second_percent": 11, "third": "Ga", "third_percent": 23, "fourth": "Zr", "fourth_percent": 16}, "nominal_atomic_percent": {"Al": 4.72, "Ga": 9.87, "O": 57.08, "Zn": 21.46, "Zr": 6.87}, "method": "One cell of this glass, which learned potentials quenched from the melt and DFT then relaxed. One cell's values scatter about the glass's. Springs kept the hot anions from pairing. So fast a quench leaves more disorder than a real glass has, and the composition may really crystallise or unmix. VASP then calculated the cells in r²SCAN+rVV10 at one k-point, without spin. A cell counts as relaxed if no force is over 0.15 eV/Å. A learned potential proposes how the ions follow a strain or a field, and directions in which it slides are pinned. That can leave one cell's modulus a fifth too high. The moduli are Voigt's averages, an upper bound. Neighbours are counted within 1.32 times the cation's usual distance to its three nearest anions, and their means are over the cations. The mean bond length averages each kind of bond's median. The formation energy is from the elements' crystals and molecules, whose runs had their own cutoff and k-meshes, with no correction. The electrons' responses are plain r²SCAN's. The spectrum is of independent electrons on a finer mesh, with the empty bands raised by HSE06's shift. Tauc's line is fitted where α is 30,000 to 200,000 per cm, and no gap is given where it ends well below the cells' lowest transitions. The index is at 633 nm, from ε∞ in a finite field, with that spectrum's dispersion.", "check_against_measurements": {"summary": "Against measurements on dense films and bulk glasses of oxides and oxynitrides, this method's mean error, and its root-mean-square error in a change, were: density 1% low and 5% (45 cases); Young's modulus 18% low and 21% (29 cases); index 1% high and 3% (34 cases); dielectric constant κ 3% low and 37% (76 cases); Tauc gap 13% low and 23% (31 cases, and 1 with no value). Over amorphous materials of all sorts, they were 1% high and 2% for 50 bond lengths, and 1% high and 13% for 53 coordination numbers. No formation energy or thermal conductivity was compared.", "properties": {"density": {"bar": "met", "least_change_taken_as_resolved": "12%"}, "Young's modulus": {"bar": "missed, with an error in a change of 21% (23% among films), against a bar of 11% and 64% for predicting no change", "least_change_taken_as_resolved": "26%"}, "refractive index": {"bar": "missed, with an error in a change of 4.1% among films, against a bar of 3.5% and 19% for predicting no change", "least_change_taken_as_resolved": "7%"}, "dielectric constant κ": {"bar": "missed, with an error in a change of 37% (45% among films), against a bar of 15% and 90% for predicting no change", "least_change_taken_as_resolved": "57%"}, "mean bond length": {"bar": "missed, with an error in a change of 2.7% among films, against a bar of 2% and 22% for predicting no change", "least_change_taken_as_resolved": "4%"}, "mean coordination number": {"bar": "missed, with an error in a change of 13% (15% among films), against a bar of 10% and 69% for predicting no change", "least_change_taken_as_resolved": "17%"}}}, "atoms_in_the_cell": {"Al": 5, "Ga": 9, "O": 56, "Zn": 21, "Zr": 7}, "density_g_per_cm3": 4.951, "youngs_modulus_gpa": 95.957, "mean_coordination": 4.476, "mean_bond_length_angstrom": 1.969, "formation_energy_ev_per_atom": -2.298, "static_dielectric_constant": 12.172, "refractive_index": 1.927, "bulk_modulus_gpa": 95.169, "shear_modulus_gpa": 36.021, "electronic_dielectric_constant": 3.6, "hse06_gap_between_levels_at_gamma_ev": 3.766, "failures": [], "structure_from_the_learned_potential": {"cubic_cell_side_angstrom": 10.749, "positions_angstrom": {"Al": [[1.985, 3.352, 6.893], [4.745, 0.254, 6.139], [9.097, 0.87, 2.11], [3.775, 9.593, 0.904], [6.053, 5.47, 7.743]], "Ga": [[10.407, 0.857, 7.768], [10.217, 8.745, 8.715], [7.27, 7.989, 9.085], [2.461, 4.723, 0.962], [2.935, 0.805, 8.34], [6.683, 10.41, 0.403], [2.135, 7.255, 10.047], [5.586, 4.183, 1.43], [4.033, 6.787, 2.794]], "O": [[8.438, 7.135, 1.656], [10.725, 5.471, 4.899], [3.651, 10.134, 7.34], [1.792, 2.407, 3.576], [10.347, 5.166, 7.836], [7.092, 4.299, 2.573], [1.874, 3.772, 8.567], [8.778, 0.892, 6.787], [8.655, 2.101, 0.963], [0.621, 2.705, 5.986], [2.522, 0.055, 0.824], [7.171, 6.002, 6.473], [2.423, 4.908, 6.243], [9.289, 4.966, 10.744], [1.684, 7.514, 5.108], [7.051, 8.811, 7.459], [3.508, 5.7, 10.465], [7.351, 7.653, 4.065], [10.615, 8.09, 7.096], [0.502, 0.076, 6.221], [4.812, 4.192, 7.879], [1.436, 3.287, 0.408], [4.758, 6.821, 4.454], [5.278, 9.518, 5.321], [5.051, 0.075, 1.077], [6.376, 8.716, 10.496], [2.562, 5.696, 2.556], [3.987, 0.901, 4.63], [7.968, 10.3, 1.766], [10.008, 2.408, 8.902], [0.987, 5.868, 10.69], [3.976, 3.285, 1.669], [6.165, 3.596, 10.565], [9.802, 9.525, 4.039], [0.378, 7.75, 2.106], [4.921, 3.902, 4.576], [10.454, 3.964, 2.523], [5.381, 6.094, 1.654], [6.427, 6.312, 9.307], [6.968, 0.796, 9.615], [9.413, 1.628, 3.677], [7.309, 3.991, 8.168], [4.083, 1.727, 9.435], [3.589, 8.393, 10.342], [3.865, 8.57, 2.351], [8.451, 3.781, 5.252], [5.842, 1.209, 7.105], [4.84, 6.789, 7.107], [1.901, 10.09, 4.0], [9.56, 10.416, 9.069], [10.737, 0.418, 1.55], [9.001, 7.624, 9.563], [1.249, 0.526, 8.852], [2.286, 6.925, 8.2], [0.653, 8.5, 10.181], [2.935, 1.871, 6.773]], "Zn": [[3.852, 9.657, 3.933], [9.301, 0.316, 5.101], [0.601, 9.603, 2.649], [8.781, 1.391, 9.966], [8.68, 4.758, 6.922], [4.108, 5.38, 5.546], [7.379, 10.725, 7.698], [3.299, 5.123, 8.599], [3.745, 1.596, 0.608], [8.462, 8.717, 2.89], [0.875, 10.544, 10.602], [3.765, 2.759, 3.615], [3.637, 8.242, 7.598], [0.476, 9.021, 5.388], [7.097, 6.294, 2.744], [8.774, 3.882, 1.633], [0.789, 2.267, 1.895], [5.094, 7.057, 10.657], [6.749, 3.866, 4.59], [7.597, 4.797, 9.934], [0.981, 6.521, 3.504]], "Zr": [[0.151, 4.056, 9.548], [0.874, 6.346, 6.562], [10.244, 3.518, 4.443], [10.032, 6.985, 0.543], [1.888, 1.059, 5.073], [6.258, 7.736, 5.692], [5.821, 2.526, 8.704]]}}, "structure_relaxed_by_dft": {"cubic_cell_side_angstrom": 10.717, "positions_angstrom": {"Al": [[1.979, 3.339, 6.882], [4.744, 0.264, 6.105], [9.068, 0.861, 2.105], [3.768, 9.58, 0.873], [6.04, 5.443, 7.719]], "Ga": [[10.366, 0.888, 7.712], [10.184, 8.727, 8.676], [7.241, 7.958, 9.065], [2.449, 4.696, 0.97], [2.931, 0.802, 8.315], [6.656, 10.397, 0.408], [2.128, 7.24, 10.022], [5.566, 4.161, 1.446], [4.006, 6.769, 2.794]], "O": [[8.403, 7.083, 1.654], [10.661, 5.458, 4.895], [3.653, 10.105, 7.304], [1.748, 2.421, 3.594], [10.325, 5.151, 7.813], [7.066, 4.265, 2.593], [1.885, 3.761, 8.553], [8.732, 0.915, 6.741], [8.622, 2.101, 0.973], [0.604, 2.67, 6.009], [2.5, 0.057, 0.82], [7.147, 5.96, 6.435], [2.398, 4.882, 6.209], [9.263, 4.94, 0.0], [1.695, 7.475, 5.081], [7.039, 8.782, 7.435], [3.493, 5.705, 10.448], [7.348, 7.63, 4.067], [10.566, 8.065, 7.053], [0.487, 0.06, 6.179], [4.791, 4.175, 7.84], [1.446, 3.246, 0.394], [4.746, 6.816, 4.448], [5.289, 9.51, 5.281], [5.026, 0.102, 1.088], [6.348, 8.693, 10.478], [2.54, 5.666, 2.565], [3.984, 0.918, 4.6], [7.942, 10.266, 1.767], [9.971, 2.411, 8.867], [0.977, 5.839, 10.662], [3.939, 3.28, 1.685], [6.13, 3.567, 10.543], [9.791, 9.501, 3.996], [0.386, 7.722, 2.087], [4.903, 3.895, 4.587], [10.453, 3.981, 2.512], [5.362, 6.068, 1.66], [6.403, 6.279, 9.287], [6.945, 0.802, 9.586], [9.42, 1.627, 3.656], [7.287, 3.971, 8.148], [4.068, 1.728, 9.415], [3.587, 8.4, 10.257], [3.854, 8.543, 2.305], [8.439, 3.736, 5.245], [5.832, 1.207, 7.084], [4.834, 6.779, 7.103], [1.923, 10.056, 3.97], [9.497, 10.393, 9.013], [10.695, 0.415, 1.524], [8.977, 7.591, 9.53], [1.231, 0.52, 8.802], [2.27, 6.902, 8.172], [0.646, 8.489, 10.15], [2.937, 1.864, 6.743]], "Zn": [[3.878, 9.641, 3.889], [9.274, 0.3, 5.075], [0.64, 9.576, 2.606], [8.769, 1.386, 9.95], [8.662, 4.726, 6.904], [4.086, 5.383, 5.545], [7.376, 10.692, 7.69], [3.301, 5.117, 8.58], [3.704, 1.614, 0.614], [8.453, 8.67, 2.873], [0.856, 10.529, 10.555], [3.742, 2.76, 3.628], [3.641, 8.228, 7.618], [0.492, 8.981, 5.339], [7.063, 6.262, 2.767], [8.754, 3.883, 1.655], [0.775, 2.258, 1.888], [5.08, 7.041, 10.64], [6.73, 3.844, 4.61], [7.564, 4.766, 9.927], [0.954, 6.478, 3.492]], "Zr": [[0.154, 4.047, 9.527], [0.869, 6.335, 6.546], [10.234, 3.499, 4.434], [9.997, 6.959, 0.538], [1.884, 1.044, 5.059], [6.25, 7.721, 5.687], [5.807, 2.514, 8.674]]}}, "run_times": ["melt and quench on the learned potential PET-MAD-S 1.6 (with VASP's single points, to correct its pressure), 6 runs (98 to 102 atoms): 2,229 to 4,253 s each on 16 vCPUs (AMD EPYC, Intel Xeon).", "r²SCAN+rVV10 relaxation in VASP, 6 runs (98 to 102 atoms): 462 to 1,704 s each on 16 vCPUs (AMD EPYC, Intel Xeon).", "r²SCAN response to a field in VASP, 4 runs (98 to 102 atoms): 1,896 to 3,205 s each on 16 vCPUs (AMD EPYC).", "r²SCAN+rVV10 force constants in VASP, 4 runs (98 to 102 atoms): 1,311 to 3,111 s each on 16 vCPUs (AMD EPYC).", "r²SCAN+rVV10 elastic constants in VASP, 6 runs (98 to 102 atoms): 2,142 to 3,179 s each on 16 vCPUs (AMD EPYC).", "HSE06 levels in VASP, 4 runs (98 to 102 atoms): 279 to 417 s each on 16 vCPUs (AMD EPYC, Intel Xeon).", "r²SCAN optical spectrum in VASP, 4 runs (98 to 102 atoms): 1,220 to 2,625 s each on 16 vCPUs (AMD EPYC, Intel Xeon)."]}